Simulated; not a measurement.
{"formula": "Sc2InGe", "space_group": "P2_1/m", "property": "optical response and colour of a metal", "method": {"name": "r²SCAN", "program": "dft", "known_error": "In our tests on 21 metals, its reflectance near 633 nm missed the measured one by 4 percentage points in the median, but by 19 to 28 in copper, TiN and AuAl₂, and in an earlier test by 38 in VN."}, "notes": ["The spectrum is that of independent particles, without local fields or spin–orbit coupling. The free electrons' damping isn't calculated, but taken as 0.1 eV. The transitions between bands are smeared by 0.1 eV, and their lifetimes, which would smooth peaks and dips, are left out.", "A reflectance is a flat surface's at normal incidence, and the colour is that of its mirror reflection in daylight. They and ε are means over polarisations. The film is free-standing and has that mean ε, and the sunlight is AM1.5G. The sphere is far smaller than the wavelength, and a value for a range is a mean over photon energy.", "The lowest plasmon is taken as the first energy at which ε₁ rises through zero with an ε₂ under 2, or under 5 if that zero is sharp. The strongest peak of energy loss can lie far higher. Over 8 eV ε₁ often grazes zero, so the plasmon can be many eV wide, and another zero could have counted. Its energy hasn't been tested against measurement."], "structure": {"cell": {"a": 5.71, "b": 3.911, "c": 8.118, "beta": 107.33}, "sites": [["Sc", "2e", 0.1714, 0.25, 0.4147], ["Sc", "2e", 0.7244, 0.25, 0.9422], ["In", "2e", 0.607, 0.25, 0.2998], ["Ge", "2e", 0.1219, 0.25, 0.8002]], "relaxed_in": "r²SCAN", "starting_structure": "a guess, made by putting other elements into a known structure and scaling its cell"}, "values": {"unscreened_plasma_energy_of_free_electrons_eV": 3.36, "least_unscreened_plasma_energy_over_polarisations_eV": 2.32, "polarisation_of_plasmon_and_onset": "in the direction in which the crystal conducts best", "lowest_plasmon_eV": 14.04, "interband_onset_eV": null, "reflectance_percent": {"450 nm": 44, "550 nm": 47, "633 nm": 46, "650 nm": 45}, "permittivity_at_633_nm": {"ε1": 7.9, "ε2": 16}, "interband_ε2": {"0.5 eV": 35, "0.75 eV": 30, "1 eV": 19, "1.25 eV": 15, "1.5 eV": 13, "2 eV": 16, "3 eV": 12, "5 eV": 12}, "colour_CIELAB": {"L*": 74, "a*": -1, "b*": 3, "C*": 3}, "sunlight_absorbed_by_an_opaque_piece_percent": 51, "daylight_through_a_10_nm_film_percent": 28, "width_of_hyperbolic_range_eV": 0.0, "absorption_of_a_small_sphere_in_water_um2_per_um3": {"400 to 700 nm": 15, "700 to 1350 nm": 7.9}, "mean_interband_ε2_from_800_to_2500_nm": 21}, "ground_state": {"method": "r²SCAN", "program": "dft", "energy_above_hull_meV_per_atom": 87, "magnetic_order": "none"}, "notes_on_the_results": {"notes": ["The free electrons' plasma energy is 3.36 eV (4.6 along b, 2.8 at 16° from a and 2.3 at 33° from c). The plasmon is given for light polarised in the direction in which the crystal conducts best. That polarisation's ε₁ first rises through zero at 1.11 eV, but with an ε₂ of 14 that is too damped to count as a plasmon. The lowest zero that is sharp, or has little loss, is the plasmon at 14.04 eV.", "Up to 8 eV, the mean ε₂ of the transitions between bands has local peaks of 16 at 2.1 eV and 13 at 4.8 eV. For light polarised in the direction in which the crystal conducts best, the ε₂ of the transitions between bands is already over 1 at 0.3 eV, the lowest energy that is looked at, so no onset is given. A clear window, in which it stays under 1 just above the plasmon, is looked for only where the plasmon lies under 5 eV.", "At 633 nm, depending on the polarisation, the reflectance runs from 40 to 50%, a contrast of 10 points.", "Between 0.5 and 5 eV, a small sphere of it in water absorbs with its most prominent peak at 1.48 eV, where its cross-section for each volume is 9.6 μm² per μm³ and ε is 3.1 + 10i for the polarisation that absorbs most. By 5 eV that cross-section has risen further, to 44. The sphere's plasmon needs ε₁ near −3.5 and a small ε₂.", "From 0.41 eV to 1.35 eV, ε₁ is negative for one polarisation and positive for another, and that is the widest of several such stretches. But to count as hyperbolic it has to be larger in size than ε₂ in both, and no such range is 0.05 eV wide. Within that stretch it comes nearest at 1.21 eV, where ε is −3.0 + 16i at 10° from c and 2.6 + 15i along b."]}, "run_times": {"this_property": ["r²SCAN single point with independent-particle optics (8 atoms, 336 k-points, 168-point k-mesh for the optics, 122 bands, k·p interpolation between the k-points): 79 s on 4 vCPUs (AMD EPYC)."]}}